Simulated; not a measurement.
{"formula": "YMnCo3B", "space_group": "P6/mmm", "property": "relaxed structure and formation energy", "method": {"name": "r²SCAN", "program": "dft", "known_error": "On magnetic metals in our tests, it missed measured formation enthalpies by 0.08 eV per atom and volumes by 2% on average. Its competing phases and elements may have used any of our builds. Put on one zero, their energies agreed within 0.13 meV per atom in nine of ten, but about one magnetic run in fifty ended in another state."}, "notes": ["A learned potential took the relaxation's first steps, and DFT finished it. No distortion of lower symmetry was looked for, except any that an order of spins or orbitals brings, so the crystal may be unstable against one.", "The hull is built from a list of measured and predicted phases of these elements, in the same method. Most of those were relaxed by a learned potential and then loosely by DFT, which in a few left the potential's cell as it was.", "In our tests the cohesive energies of 22 transition metals missed by 0.4 eV per atom on average, and a compound carries its elements' errors in proportion.", "The states at the Fermi level are averaged over about 0.1 eV.", "A label such as Y1 counts that element's sites, in the structure's order.", "Our list of phases has no other structure of this formula, so none was compared.", "r²SCAN puts the magnetic metals Cr, Fe and Co too low in energy beside many of their compounds, so one that has been made can seem unstable, most of all where that element is among its competing phases. In our tests, the formation energies of CoSb, Co₂P, Zr₂Co, HfCo₂, FeGe, FeSi and Cr₃Si lay about 0.1 to 0.2 eV per atom above measured ones, but those of Pt's alloys with Cr or Fe (CrPt₃, FePt, FePt₃ and Fe₃Pt) lay about as far below.", "r²SCAN can give a metal moments that are too large, or that the real one lacks, and can choose the wrong order."], "structure": {"cell": {"a": 5.094, "c": 6.908}, "sites": [["Y", "1a", 0, 0, 0], ["Y", "1b", 0, 0, 0.5], ["Mn", "2c", "1/3", "2/3", 0], ["Co", "6i", 0.5, 0, 0.294], ["B", "2d", "1/3", "2/3", 0.5]], "relaxed_in": "r²SCAN", "before_relaxation": {"source": "a calculated one, made by putting other elements into a structure from the Materials Project or the Crystallography Open Database and relaxing it with the learned potential PET-OMat", "space_group": "P6/mmm", "cell": {"a": 5.034, "c": 6.78}, "sites": [["Y", "1a", 0, 0, 0], ["Y", "1b", 0, 0, 0.5], ["Mn", "2c", "1/3", "2/3", 0], ["Co", "6i", 0.5, 0, 0.2876], ["B", "2d", "1/3", "2/3", 0.5]]}}, "values": {"formation_energy_eV_per_atom": -0.264, "energy_above_hull_meV_per_atom": 57, "cohesive_energy_eV_per_atom": 4.88, "band_gap_eV": 0.0, "states_at_fermi_level_per_eV_per_atom": 0.61, "unenhanced_sommerfeld_coefficient_mJ_per_K2_per_mol_of_atoms": 1.44, "density_g_per_cm3": 7.09, "volume_Å3_per_atom": 12.94, "magnetic_order": "antiferromagnetic", "kind_of_order_is_decided_in_this_method": true, "net_moment_μB_per_formula_unit": 0.0, "dimensions_of_bonding": 3, "is_polar": false, "nearest_neighbours_Å": {"Co–B": 2.05, "Mn–Co": 2.51, "Y–Co": 2.92, "Y–Mn": 2.94}, "neighbours": {"Y1": "6 Mn at 2.94 Å, 12 Co at 3.26 Å and 2 Y at 3.45 Å", "Y2": "12 Co at 2.92 Å, 6 B at 2.94 Å and 2 Y at 3.45 Å", "Mn": "6 Co at 2.51 Å, 3 Y at 2.94 Å and 3 Mn at 2.94 Å", "Co": "2 B at 2.05 Å (92° apart), 2 Mn at 2.51 Å, 5 Co (4 at 2.55 and 1 at 2.85 Å) and 4 Y (2 at 2.92 and 2 at 3.26 Å)", "B": "6 Co at 2.05 Å and 3 Y at 2.94 Å [BCo₆Y₃ tricapped trigonal prism]"}, "lowest_mixture_of_other_formulas": [{"formula": "YCo2B2", "space_group": "I4/mmm", "share_of_atoms": 0.417, "formation_energy_eV_per_atom": -0.526, "structure_is_from": "the Materials Project"}, {"formula": "Y3Co8", "space_group": "Im-3m", "share_of_atoms": 0.306, "formation_energy_eV_per_atom": -0.14, "structure_is_by_analogy": true}, {"formula": "Mn2Co", "space_group": "I4/mmm", "share_of_atoms": 0.222, "formation_energy_eV_per_atom": -0.227, "structure_is_from": "our own calculations"}, {"formula": "MnCo2", "space_group": "Cmmm", "share_of_atoms": 0.056, "formation_energy_eV_per_atom": -0.151, "structure_is_from": "our own calculations"}], "energy_above_that_mixture_meV_per_atom": 57}, "notes_on_the_results": {"notes": ["The formation energy is relative to hcp Y (ferromagnetic in r²SCAN, unlike the real metal; the moments lower that metal by about 40 meV per Y atom), antiferromagnetic δ-Mn (lower in r²SCAN than its usual form), ferromagnetic fcc Co (lower in r²SCAN than its usual form) and α-rhombohedral B."]}, "run_times": {"relaxation_and_ground_state": ["The learned potential PET-OMat, first guess at the structure, which DFT may not use (12 atoms): 13 s on 4 vCPUs (Intel Xeon).", "r²SCAN single point, 28 runs (spin-polarised): from 7 s (12 atoms, 100 k-points) to 3.5 min (12 atoms, 384 k-points, light settings) on 4 vCPUs, summing to 37 min.", "r²SCAN relaxation, 3 runs (12 atoms, spin-polarised): from 43 s (700 k-points, 4 steps) to 1.7 min (800 k-points, 4 steps) on 4 vCPUs, summing to 3.1 min.", "r²SCAN relaxation (24 atoms, 192 k-points, spin-polarised, 8 steps): 5 s on one H100 GPU.", "r²SCAN relaxation (24 atoms, 135 k-points, spin-polarised, 7 steps): 1.8 min on 16 vCPUs (AMD EPYC).", "r²SCAN single point, with its SCF unconverged (12 atoms, 384 k-points, spin-polarised, light settings): 11 min on 4 vCPUs (AMD EPYC 9R45).", "r²SCAN single point (12 atoms, 384 k-points, spin-polarised, light settings): 4.1 min on 16 vCPUs (AMD EPYC).", "r²SCAN single point with band energies (24 atoms, 400 k-points, bands at 87 k-points, spin-polarised): 2.0 min on 4 vCPUs (AMD EPYC).", "Together these used 5.1 vCPU-hours and 5 s of an H100."]}}